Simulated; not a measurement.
{"formula": "Cs3Sb2Br9", "space_group": "P-3m1", "property": "relaxed structure and ground state", "method": {"name": "revPBE+D3", "program": "dft", "in_general": "The crystal is relaxed with density functional theory in a plane-wave PAW code, using revPBE+D3, with spin. That is revPBE, a GGA functional, with the D3(BJ) correction for dispersion forces. DFT starts from a learned potential's guess (PET-MAD or PET-OMat) where that lies near the starting structure, and from the starting structure too where the guess goes far. A few collinear magnetic orders are tried wherever a moment survives, and the relaxation keeps the starting symmetry unless such an order lowers it. All this is at 0 K, for perfectly ordered crystals, without zero-point energy, spin–orbit coupling or a Hubbard U."}, "structure": {"cell": {"a": 7.961, "c": 9.803}, "sites": [["Cs", "1a", 0, 0, 0], ["Cs", "2d", "1/3", "2/3", 0.3301], ["Sb", "2d", "1/3", "2/3", 0.8119], ["Br", "3e", 0.5, 0, 0], ["Br", "6i", 0.1693, 0.8307, 0.6633]], "relaxed_in": "revPBE+D3", "starting_structure": "a measured one from the Crystallography Open Database", "before_relaxation": {"space_group": "P-3m1", "cell": {"a": 7.93, "c": 9.716}, "sites": [["Cs", "1a", 0, 0, 0], ["Cs", "2d", "1/3", "2/3", 0.315], ["Sb", "2d", "1/3", "2/3", 0.82], ["Br", "3e", 0.5, 0, 0], ["Br", "6i", 0.163, 0.837, 0.655]]}}, "values": {"volume_Å3_per_atom": 38.43, "density_g_per_cm3": 4.2, "formation_energy_eV_per_atom": -1.221, "band_gap_eV": 1.95, "least_direct_gap_eV": 1.95, "magnetic_order": "none"}, "measured": ["Measured at an unlisted temperature: a = 7.930 Å and c = 9.716 Å (Izvestiya Akademii Nauk SSSR, Neorganicheskie Materialy 29, 410, 1993; COD 1537138). The relaxed volume is 1.7% larger. In the measured cell, the relaxed fractional coordinates put every atom within 0.15 Å of its measured place."], "notes_on_the_results": {"notes": ["Relaxed Cs₃Sb₂Br₉: space group P-3m1, 14 atoms in the primitive cell, 38.43 Å³ per atom, 4.20 g/cm³", "Neighbours: Cs1 has 12 Br (6 at 3.98 and 6 at 4.04 Å) [CsBr₁₂ cuboctahedron]. Cs2 has 12 Br (6 at 3.97 and 6 at 3.98 Å) [CsBr₁₂ cuboctahedron]. Sb has 6 Br (3 at 2.69 and 3 at 2.95 Å) [SbBr₆ octahedron, angles 85 to 93°]. Br1 has 2 Sb at 2.95 Å (180° apart) and 4 Cs (2 at 3.97 and 2 at 3.98 Å). Br2 has 1 Sb at 2.69 Å and 4 Cs (1 at 3.97, 2 at 3.98 and 1 at 4.04 Å).", "DFT ends in this structure both from the starting structure and from a learned potential's guess.", "Formation energy: −1.221 eV per atom, from bcc Cs (space group Im-3m), rhombohedral Sb (space group R-3m) and solid Br₂ (space group Cmce).", "Magnetism: no moments survive from a start with parallel spins.", "Band gap (revPBE+D3): 1.95 eV, direct, at Γ."]}, "run_times": {"this_calculation": ["revPBE+D3 single point, 2 runs (14 atoms, 18 k-points, spin-polarised): 9 s each on 4 vCPUs (AMD EPYC).", "revPBE+D3 relaxation, 2 runs (14 atoms, 18 k-points): 11 s (5 steps) and 13 s (7 steps) on 4 vCPUs (AMD EPYC).", "revPBE+D3 relaxation (14 atoms, 100 k-points, 2 steps): 20 s on 16 vCPUs (AMD EPYC).", "revPBE+D3 single point with band energies, 3 runs (14 atoms, 18 k-points): from 6 s (bands at 12 k-points) to 13 s (bands at 44 k-points) on 4 vCPUs (AMD EPYC), summing to 27 s.", "s-dftd3, D3 dispersion energies at several volumes (14 atoms): 1 s on 4 vCPUs (AMD EPYC).", "Together these used 10 vCPU-minutes."]}}